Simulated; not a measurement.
{"formula": "NaSr3SbO6", "space_group": "R-3c", "property": "elastic stiffness", "method": {"name": "r²SCAN, from the stresses under strains of about 1% with the atoms relaxed, at 0 K", "program": "dft", "known_error": "In our tests of r²SCAN on semiconductors and insulators without moments, the bulk modulus was typically 6% from the measured one (167 crystals), and the shear modulus 4%, mostly too high (57)."}, "notes": ["The constants are the independent ones, in Voigt's notation, with x along a and y in the plane of a and b.", "The first three moduli are a polycrystal's, as Hill's means of Reuss's and Voigt's bounds, and they give the sound speeds and the Debye temperature. The hydrostatic bulk modulus is a single crystal's, in the limit of zero pressure. The minimum conductivity is Cahill's estimate of what vibrations alone would carry in the same solid fully disordered, at high temperature, and isn't the crystal's.", "An elastically stable crystal can still have unstable vibrations.", "The values leave out spin–orbit coupling.", "The remaining notes are on the crystal's structure and ground state.", "The gap in r²SCAN is typically 20 to 30% too narrow, by our tests."], "structure": {"cell": {"a": 9.777, "c": 11.587}, "sites": [["Na", "6a", 0, 0, 0.25], ["Sr", "18e", 0.3511, 0, 0.25], ["Sb", "6b", 0, 0, 0], ["O", "36f", 0.0249, 0.179, 0.4002]], "relaxed_in": "r²SCAN", "starting_structure": "a calculated one from the Materials Project"}, "values": {"bulk_modulus_GPa": 98.9, "shear_modulus_GPa": 57.5, "young_modulus_GPa": 144, "poisson_ratio": 0.26, "elastically_stable": true, "elastic_constants_GPa": {"C11": 174, "C12": 71.4, "C13": 50.9, "C33": 195, "C44": 57.3, "C14": -0.3}, "density_g_per_cm3": 5.23, "hydrostatic_bulk_modulus_GPa": 98.9, "bulk_modulus_bounds_GPa": [98.9, 98.9], "shear_modulus_bounds_GPa": [57.1, 57.9], "universal_anisotropy_index": 0.07, "bulk_over_shear_modulus": 1.72, "young_moduli_along_x_y_z_GPa": [140, 140, 174], "linear_compressibilities_along_x_y_z_per_TPa": [3.37, 3.37, 3.36], "longitudinal_sound_speed_km_per_s": 5.79, "transverse_sound_speed_km_per_s": 3.31, "mean_sound_speed_km_per_s": 3.68, "debye_temperature_K": 449, "minimum_lattice_thermal_conductivity_W_per_m_K": 1.2}, "ground_state": {"method": "r²SCAN", "program": "dft", "energy_above_hull_meV_per_atom": 0, "magnetic_order": "none"}, "run_times": {"this_property": ["r²SCAN relaxation in a fixed cell for the elastic constants, 5 runs (22 atoms, 54 k-points): from 13 s (2 steps) to 24 s (4 steps) on 16 vCPUs (AMD EPYC), summing to 96 s."]}}